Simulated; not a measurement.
{"formula": "Sr2CaNpN4", "space_group": "Fmm2", "property": "refractive index and optical absorption", "method": {"name": "r²SCAN by independent particles, moved to HSE06's gap, without excitons, local fields, phonons or spin–orbit coupling", "program": "dft", "known_error": "We have no test on magnets, and in our tests on 54 other crystals with direct gaps over 1.2 eV, it missed the refractive index measured below the gap by 3% on average."}, "notes": ["In a magnet one shift for all transitions is crude, and those within an ion's own shell, which colour many such crystals, are missing. With Np, spin–orbit coupling could lower the edge by anything from almost nothing to about 1.2 eV, and no value from this spectrum is corrected for that. If p, d or f levels of Np form a band edge, spin–orbit coupling mixes them, which can brighten a weak or forbidden transition, though not one that parity forbids, and can shrink the spread between polarisations. r²SCAN misplaces the f levels of Np, so the transitions from or to them are unreliable.", "Spin–orbit coupling, which is left out, splits a partly filled f shell, and may change the gap and this spectrum markedly.", "The onsets share the error of HSE06's gap. We have no test on such magnets, and in our tests on four magnetic dioxides of actinides HSE06 missed the measured gap by 0.3 eV on average.", "The remaining notes are on the crystal's structure and ground state.", "A partly filled 5f shell has several states in r²SCAN, and a calculation can end in one that is up to 0.1 eV per atom above the lowest, with another gap and another ranking of the magnetic orders.", "The ground state's moments on neptunium are the spins alone, without the orbital moments that spin–orbit coupling brings. The real moments on neptunium, and their order, may be quite different, or they may vanish.", "r²SCAN puts the filled 5f levels of neptunium too high and the empty ones too low, so the real gap may be much wider than r²SCAN's.", "With spin–orbit coupling a gap in r²SCAN is usually too narrow, so it needn't be nearer the real one than the gap without.", "r²SCAN can choose the wrong magnetic order, or give one to a crystal that really has none."], "structure": {"cell": {"a": 6.992, "b": 10.733, "c": 6.991}, "sites": [["Sr", "8b", 0.25, 0.25, 0], ["Ca", "4a", 0, 0, 0.2497], ["Np", "4a", 0, 0, 0.747], ["N", "8c", 0, 0.1826, 0.7502], ["N", "8d", 0.2447, 0, 0.5048]], "relaxed_in": "r²SCAN", "starting_structure": "a calculated one, made by putting other elements into a structure from the Materials Project or the Crystallography Open Database and relaxing it with the learned potential PET-OMat"}, "values": {"refractive_index_at_long_wavelengths": 2.52, "electronic_permittivity": 6.37, "refractive_index_at_589_nm": 2.76, "refractive_index_at_589_nm_by_polarisation": {"along a": 2.82, "along b": 2.63, "along c": 2.82}, "birefringence_at_long_wavelengths": 0.032, "birefringence_at_589_nm": 0.194, "abbe_number": null, "onset_of_direct_absorption_at_1_per_μm_eV": 2.79, "onset_above_band_gap_eV": 0.35, "onset_of_direct_absorption_at_10_per_μm_eV": 2.94, "direct_absorption_at_589_nm_per_μm": 0, "efficiency_of_an_ideal_solar_cell_0.5_μm_thick_by_direct_absorption_percent": 7.0}, "ground_state": {"method": "r²SCAN", "program": "dft", "energy_above_hull_meV_per_atom": 36, "magnetic_order": "antiferromagnetic"}, "notes_on_the_results": {"notes": ["Every transition is moved up by 1.02 eV, which makes the least direct gap 2.45 eV, as in HSE06. That is also its band gap, to within 0.02 eV.", "The transition across r²SCAN's least direct gap is forbidden or nearly so: its Kane energy 2|p|²/m is under 0.01 eV. The first transition at that point whose mean Kane energy is 1 eV or more lies 1.30 eV higher.", "Direct absorption that is under 1 per μm, but can still matter in a thick piece, begins at the least direct gap of 2.45 eV.", "Some polarisation reaches 1 per μm at 2.77 eV, and at 2.92 eV all of them do, a spread of 0.15 eV. By axis, it is first reached at 2.78 eV along a, 2.92 eV along b and 2.77 eV along c.", "Up to 9 eV, the mean ε₂, smoothed by 0.1 eV, has peaks of 7.6 at 3.5 eV, 6.7 at 6.0 eV and 6.2 at 6.7 eV.", "The mean index rises by 0.2833 from 656 to 486 nm, for an Abbe number of 6.2, which doesn't count, since the crystal absorbs at or near those wavelengths.", "Sunlight (AM1.5G) offers 6.9 mA/cm² above the band gap of 2.44 eV, of which a film 500 nm thick on a mirror, with no reflection at its front, absorbs 3.6. With only the radiative loss of a perfect absorber with that gap, a film's efficiency would be 7.0%."]}, "run_times": {"this_property": ["HSE06 single point with band energies, 2 runs (16 atoms, 36 k-points, bands at 6 k-points, spin-polarised): 4.5 to 5.8 min each on 16 vCPUs (Intel Xeon).", "PBEsol+U single point, 2 runs (16 atoms, 3×3×3 k-mesh, spin-polarised): 27 to 32 s each on 4 vCPUs (Intel Xeon).", "PBEsol+U search for the lowest filling of the orbitals (16 atoms, 3×3×3 k-mesh, spin-polarised, light settings): 36 s on 4 vCPUs (Intel Xeon).", "r²SCAN single point with independent-particle optics, 2 runs (16 atoms, 144 k-points, spin-polarised): 42 s (1 k-point for the optics, 76 empty bands) and 15 min (108 empty bands, k·p interpolation between the k-points) on 16 vCPUs (Intel Xeon).", "Together these used 7.0 vCPU-hours."]}}